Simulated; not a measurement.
{"formula": "MoO3", "space_group": "P6_3/m", "property": "point defect", "of": {"defect": "interstitial Mo"}, "method": {"name": "DD-RSH-CAM supercell at one k-point, with the atoms held where r²SCAN left them after a search in PBEsol, and corrected for its size", "program": "VASP 6.6.1, with our DFT code for the band gap and the permittivities, and pydefect 0.10.1 for the correction"}, "notes": ["Charges from +6 to −2 were calculated, in a supercell of 72 atoms whose images lie 10.7 Å apart. There, at one mean-value k-point, away from Γ, VASP relaxed 35 defect structures with PBEsol, and then, with r²SCAN, the best at each charge that the defect held. A relaxation stops, often at its first step in the second functional, once it is predicted to gain under 4 meV more in the first or 8 meV in the second, and that gain is counted. One that runs out of steps may have up to 50 meV left. The size correction (after Kumagai and Oba) uses a static permittivity of 7.7 to 15.1 by axis.", "Each charge's spin was chosen at a k-point that splits degenerate levels, and in PBEsol unless another came close there, so a higher one may be the true one. Only its likeliest places were calculated, so a lower one may have been missed. Only the nearest neighbours are listed, so longer bonds may be left out.", "The remaining notes are on the crystal's structure and ground state.", "In a wide-gap oxide of Ti, V, Nb, Ta, Mo or W, the gap in r²SCAN is typically 0 to 15% below the measured edge of absorption, by our tests."], "caution": "Some of these results are doubtful; see the notes after them.", "values": {"host_band_gap_eV": 6.03, "stable_charges": null, "transition_levels": [{"charges": "+6/+5", "above_valence_band_eV": null, "below_conduction_band_eV": null}, {"charges": "+5/+1", "above_valence_band_eV": null, "below_conduction_band_eV": null}, {"charges": "+1/-1", "above_valence_band_eV": null, "below_conduction_band_eV": null}]}, "structure": {"cell": {"a": 10.745, "c": 3.692}, "sites": [["Mo", "6h", 0.1086, 0.461, 0.25], ["O", "6h", 0.0141, 0.2818, 0.25], ["O", "6h", 0.2153, 0.7155, 0.25], ["O", "6h", 0.5013, 0.422, 0.25]], "relaxed_in": "r²SCAN", "starting_structure": "a calculated one from the Open Quantum Materials Database"}, "ground_state": {"method": "r²SCAN", "program": "our DFT code", "energy_above_hull_meV_per_atom": 45, "magnetic_order": "none"}, "notes_on_the_results": {"notes": ["VASP then ran DD-RSH-CAM on nine of the defect's structures and on the perfect cell, with the atoms held. Those are the states that were stable in r²SCAN or might become so, with any other spin that lay lowest in PBEsol but that neither of the two could hold, and the hybrid hasn't tested any other charge. The valence-band top is the perfect cell's highest level, moved by r²SCAN's step from its k-point to the true top, and the gap of 6.0 eV is DD-RSH-CAM's by our DFT code. DD-RSH-CAM's share of exact exchange falls from 100% at short range to 27% at long range, which is the inverse of the crystal's electronic permittivity, and is half way between at 0.4 Å. Where a band edge is made of d levels whose shell isn't full, DD-RSH-CAM's gap can be far too wide: by 1 to 3 eV in the monoxides from MnO to NiO (Liu et al., 2020, J. Phys.: Condens. Matter 32, 015502). In our tests it is 0.7 eV too wide in TiO₂, whose shell is empty, and in LiCoO₂, whose cobalt has no moment, it is 6.5 eV where HSE06 gives 4.2.", "As the Fermi level rises through the gap, the defect's charge seems to go from +6 to +5, then +1, then −1. (+6/+5) isn't settled, and came out 1.74 eV above the valence-band top and 4.28 eV below the conduction-band bottom. (+5/+1) isn't settled, and came out 2.80 eV above the valence-band top and 3.23 eV below the conduction-band bottom. It takes more than one electron at once (negative U), and there the charge +4 lies 0.72 eV higher, +3 lies 0.72 eV higher and +2 lies 0.51 eV higher. (+1/−1) isn't settled: at a charge of 0, a further electron may well be held like the one before it, but this method can't show by how much. Whatever that state's energy, the charges +1 and −1 cross 4.82 eV above the valence-band top and 1.21 eV below the conduction-band bottom, so the donor level is at least that deep. The charge of −1 may not be stable at all, since the state at a charge of 0 may lie lower.", "Counting from the valence-band top, the study from r²SCAN's energies, in HSE06's gap of 4.3 eV, has (+6/+5) at 1.19 eV; (+5/+3) at 2.09 eV; (+3/+1) at 2.24 eV; (+1/0) at 3.61 eV; (0/−1) at 3.90 eV. That puts (+6/+5) 3.13 eV, (+5/+3) 2.23 eV, (+3/+1) 2.08 eV, (+1/0) 0.71 eV and (0/−1) 0.43 eV below HSE06's conduction-band bottom. Not all of that study's levels are settled.", "At a charge of +5, with one unpaired electron and 64% of the atoms' spin on one Mo, it has 4 O at 1.65 to 1.89 Å, and one O atom has moved 2.6 Å towards it. At a charge of +6, it has 4 O at 1.64 to 1.90 Å, and one O atom has moved 2.6 Å towards it. At a charge of +1, with one unpaired electron and 74% of the atoms' spin on five Mo, it has 4 O at 1.67 to 1.84 Å, and one O atom has moved 2.2 Å towards it. At a charge of −1, with one unpaired electron and 85% of the atoms' spin on seven Mo, it has 3 O at 1.76 Å.", "At a charge of +1, DD-RSH-CAM leaves a force of 4.5 eV/Å, net of any in the perfect cell, on an atom, so that state might gain up to some tenths of an eV by relaxing.", "Where Mo has a partly filled d or f shell, its levels are less sure, since its structures and spins come from semilocal functionals, and a hybrid too can misplace such a shell. At a charge of +1 and −1 the host's own atoms have taken moments in the hybrid, which the runs without spin lack. That can make it far too stable, so these levels and energies can't be trusted. At a charge of +6 the correction for the cell's size is 6.5 eV. It takes the charge as a point, and hasn't been tested here at so high a charge, so what rests on that state is less sure than usual.", "These further numbers aren't settled. By DD-RSH-CAM's own states, at +6, +5, +4, +3, +2, +1, 0, −1 and −2, (+1/0) lies 0.92 eV inside the conduction band.", "In r²SCAN another spin lay about as low at a charge of +1. The hybrid may not have been run with that spin, so such a charge may be more stable than it seems here.", "The remaining notes are on the crystal's structure and ground state.", "The crystal lies 45 meV per atom above another structure of this formula, one from the Materials Project in space group P2_1/c.", "Another structure of this formula, a measured one (COD 9014987) in space group Pnma, lies 17 meV per atom below the crystal."], "on_the_method": {"known_error": "This sort of defect wasn't checked systematically, but donors' levels deeper than 0.1 eV were 0.4 eV from measured ones on average, and anion vacancies' 0.2 eV."}}, "run_times": {"this_property": ["Our DFT code, r²SCAN DFPT permittivity and Born charges with their ground state (24 atoms, 54 k-points, further k-points of its own for the field's response): 18 s on 16 vCPUs (AMD EPYC).", "Our DFT code, RPA@r²SCAN dielectric matrix at one q-point with its ground state (24 atoms, 3 k-points, 1,540 empty bands, 150 eV screening cutoff): 74 s on 16 vCPUs (Intel Xeon).", "Our DFT code, DD-RSH-CAM single point (24 atoms, 20 k-points): 60 s on 16 vCPUs (Intel Xeon).", "Our DFT code, DD-RSH-CAM's screened stand-in single point with band energies, 2 runs (24 atoms, 20 k-points): 64 s (bands at 1 k-point) and 2.3 min (bands at 2 k-points) on 16 vCPUs (Intel Xeon).", "Our DFT code, r²SCAN single point (24 atoms, 54 k-points): 16 s on 4 vCPUs (Intel Xeon).", "Our DFT code, HSE06 single point with band energies, 2 runs (24 atoms, 20 k-points): 56 s (bands at 1 k-point) and 1.8 min (bands at 2 k-points) on 16 vCPUs (Intel Xeon).", "Our DFT code, r²SCAN single point with band energies (24 atoms, 72 k-points, bands at 4 k-points): 12 s on 4 vCPUs (Intel Xeon).", "Our DFT code, r²SCAN DFPT Γ-point phonons, permittivity and Born charges with their ground state (24 atoms, 54 k-points, further k-points of its own for the field's response): 58 s on 16 vCPUs (AMD EPYC).", "pydefect, finite-size charge corrections, 48 runs: 2 to 4 s each on 4 vCPUs, summing to 1.9 min.", "Its runs, timed or not, include those on the perfect crystal, and the semilocal search for the defect's structures."]}}